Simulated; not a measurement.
{"formula": "Cs2PdBrCl3", "space_group": "Amm2", "property": "Bader charges", "method": {"name": "r²SCAN+rVV10, with Bader's analysis of the density", "program": "our DFT code", "known_error": "In our tests on over 100 crystals, our DFT code's and VASP's mean charges of an element differed by 0.01 e in the median, and by about 0.3 e at most, in perchlorates, where our DFT code's match a calculation with all the electrons."}, "notes": ["A Bader charge is not an oxidation state: in a salt it's usually smaller, and in an alloy it also counts how the atoms share the space.", "Our own script averages the atoms' charges, and gives any maximum of the density on a bond between two like atoms of a non-metal or metalloid to those atoms.", "The remaining notes are on the crystal's structure and ground state.", "In our tests on compounds of Rh, Ir, Pd, Pt or Au with oxygen or a halogen, the gap in r²SCAN+rVV10 was typically 30 to 50% narrower than HSE06's, which may itself be too wide."], "values": {"mean_charges_e": {"Cs": 0.86, "Pd": 0.59, "Br": -0.51, "Cl": -0.6}, "mean_basin_volumes_Å3": {"Cs": 37.3, "Pd": 24.2, "Br": 38.6, "Cl": 32.0}}, "structure": {"cell": {"a": 4.653, "b": 10.814, "c": 10.285}, "sites": [["Cs", "4d", 0, 0.2401, 0], ["Pd", "2b", 0.5, 0, 0.2523], ["Br", "2b", 0.5, 0, 0.4901], ["Cl", "2b", 0.5, 0, 0.0252], ["Cl", "4e", 0.5, 0.2145, 0.2516]], "relaxed_in": "r²SCAN+rVV10", "starting_structure": "a calculated one from the Open Quantum Materials Database"}, "ground_state": {"method": "r²SCAN+rVV10", "program": "our DFT code", "energy_above_hull_meV_per_atom": 12, "magnetic_order": "none"}, "notes_on_the_results": {"notes": ["The basins leave out 10% of the cell, where the density is under 0.001 electrons per bohr³."]}, "run_times": {"this_property": ["Our DFT code, r²SCAN+rVV10 single point with Bader charges (7 atoms, 144 k-points): 39 s on 4 vCPUs (Intel Xeon)."]}}